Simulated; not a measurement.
{"formula": "LiLa2OsO6", "space_group": "P2_1/c", "property": "lattice thermal conductivity", "of": {"temperature_K": 300}, "method": {"name": "the phonons' Boltzmann equation with three-phonon, four-phonon and isotope scattering but none by spins, and wave-like tunnelling between branches, on forces from r²SCAN", "program": "The DFT code, phono3py 4.13 and FourPhonon 1.3, with our own scripts for the force constants", "known_error": "In our test of r²SCAN near 300 K on 44 crystals that are bonded in three dimensions, it lay typically 13% above single crystals' measured values and 50% above polycrystals', and one in ten was off by a factor of 2. None of those was a metal or a magnet, or held hydrogen."}, "notes": ["The crystal is taken as perfectly ordered, and any mixing of its elements on one kind of site, as in a solid solution, would usually lower the conductivity, and greatly if their masses differ widely.", "The conductivity is a mean over directions, for the perfect lattice as it is at 0 K, whether or not that survives to this temperature.", "The force constants were fitted to the forces in 36 randomly displaced supercells, with Born charges found by perturbation theory with PBEsol+U, on the crystal as relaxed in that, with a U of 2.5 eV on Os.", "The strongest bonds set the cubic forces' share, which says little of a loosely held atom.", "The carriers' medians are weighted by the heat that each mode carries, and that of the free path needn't be the product of the other two. These medians follow whichever modes still carry the heat, so more scattering can raise them.", "Branches are counted from the lowest at each wavevector.", "The phonons' mesh has 315 wavevectors, and a listed mode's share of the heat is that of all its equivalent wavevectors together. The modes nearest Γ also stand for the longer waves that the mesh misses, so their shares, and those of the lowest frequencies, depend on the mesh.", "Tunnelling between branches is in the conductivity, and is left out of the shares of the heat and of the medians.", "The heat capacity and the diffusivity too are the vibrations' alone.", "Wavevectors q are in the reciprocal axes of the conventional cell.", "The values leave out spin–orbit coupling.", "The remaining notes are on the crystal's structure and ground state.", "With spin–orbit coupling a gap in r²SCAN is usually too narrow, so it needn't be nearer the real one than the gap without.", "The magnetic orders were compared without spin–orbit coupling, which is strong on Os, and can change which is lowest.", "r²SCAN can choose the wrong magnetic order, or give one to a crystal that really has none."], "caution": "The crystal's structure or ground state is in some doubt; see the notes after the results.", "structure": {"cell": {"a": 5.562, "b": 5.674, "c": 9.628, "beta": 125.14}, "sites": [["Li", "2a", 0, 0, 0], ["La", "4e", 0.2396, 0.0479, 0.7489], ["Os", "2d", 0.5, 0, 0.5], ["O", "4e", 0.1745, 0.1979, 0.4578], ["O", "4e", 0.2596, 0.7179, 0.455], ["O", "4e", 0.3399, 0.0208, 0.2578]], "relaxed_in": "r²SCAN", "starting_structure": "a calculated one from the Materials Project"}, "values": {"conductivity_W_per_m_K": 3.3, "conductivity_by_axis_W_per_m_K": {"a": 3.5, "b": 2.4, "c": 3.6}, "principal_conductivities_W_per_m_K": [2.4, 3.4, 4.0], "isotopically_pure_conductivity_W_per_m_K": 3.3, "conductivity_in_100_nm_grains_W_per_m_K": 2.3, "conductivity_by_axis_within_one_100_nm_grain_W_per_m_K": {"a": 2.5, "b": 1.8, "c": 2.5}, "frequency_below_which_heat_is_carried_in_100_nm_grains_cm-1": {"50%": 56, "90%": 157}, "percent_of_heat_by_the_lowest_three_branches_in_100_nm_grains": 70, "lattice_thermal_diffusivity_mm2_per_s": 1.2, "isochoric_heat_capacity_MJ_per_m3_K": 2.67, "heat_carriers": {"median_free_path_nm": 38, "median_speed_km_per_s": 2.6, "median_lifetime_ps": 11, "percent_of_heat_capacity_that_carries_half_the_heat": 0.57}, "frequency_below_which_heat_is_carried_cm-1": {"50%": 48, "90%": 122}, "percent_of_heat_by_frequency_cm-1": {"0 to 50": 53, "50 to 100": 33, "100 to 150": 6, "150 to 200": 1, "200 to 250": 0, "250 to 300": 0, "300 to 350": 1, "over 350": 4}, "percent_of_heat_by_branch": {"1": 24, "2": 30, "3": 25, "4": 3, "5": 2, "6": 2, "7 to 60": 14}, "modes_that_carry_the_most_heat": [{"branch": 3, "at": "q = (1/9, 0, −1/5)", "equivalent_wavevectors": 2, "frequency_cm-1": 39, "speed_km_per_s": 4.9, "lifetime_ps": 26, "percent_of_heat": 3.9}, {"branch": 3, "at": "q = (1/9, 0, 0)", "equivalent_wavevectors": 2, "frequency_cm-1": 42, "speed_km_per_s": 4.9, "lifetime_ps": 24, "percent_of_heat": 3.8}, {"branch": 3, "at": "q = (0, 0, 1/5)", "equivalent_wavevectors": 2, "frequency_cm-1": 42, "speed_km_per_s": 4.8, "lifetime_ps": 22, "percent_of_heat": 3.2}, {"branch": 2, "at": "q = (0, 1/7, 0)", "equivalent_wavevectors": 2, "frequency_cm-1": 26, "speed_km_per_s": 3.0, "lifetime_ps": 47, "percent_of_heat": 3.1}, {"branch": 2, "at": "q = (0, 0, 1/5)", "equivalent_wavevectors": 2, "frequency_cm-1": 27, "speed_km_per_s": 3.0, "lifetime_ps": 51, "percent_of_heat": 3.0}, {"branch": 1, "at": "q = (0, 0, 1/5)", "equivalent_wavevectors": 2, "frequency_cm-1": 25, "speed_km_per_s": 2.9, "lifetime_ps": 45, "percent_of_heat": 2.5}, {"branch": 3, "at": "q = (1/9, 1/7, −1/5)", "equivalent_wavevectors": 4, "frequency_cm-1": 53, "speed_km_per_s": 4.4, "lifetime_ps": 10, "percent_of_heat": 2.3}, {"branch": 3, "at": "q = (0, 1/7, 1/5)", "equivalent_wavevectors": 4, "frequency_cm-1": 57, "speed_km_per_s": 4.2, "lifetime_ps": 11, "percent_of_heat": 2.2}], "heat_capacity_weighted_anharmonic_linewidth_percent_of_frequency": 3.4, "cubic_forces_at_classical_thermal_displacements_percent_of_harmonic": 16, "four_phonon_percent_of_heat_carrying_phonons_scattering": 6, "tunnelling_percent_of_conductivity": 11}, "ground_state": {"method": "r²SCAN", "program": "dft", "energy_above_hull_meV_per_atom": 0, "magnetic_order": "antiferromagnetic"}, "notes_on_the_results": {"notes": ["The direction of the lowest principal value lies along b.", "The forces are those of the antiferromagnetic state that was calculated, at 0 K. Its spins then have less symmetry than the crystal, so the fit averages the force constants over their domains, and misses the harmonic forces by 0.3%. Heat that the spins carry is left out, and so is their scattering of phonons. That scattering would lower the lattice's part, above all where the spins are disordered. In our test at 300 K, MnF₂, MnO and MnTe, and NiO and Fe₂O₃ with a U, came out at 0.7 to 1.4 times their measured conductivities, but Cr₂O₃ at 3.4 times.", "The conductivity would be 6% higher without four-phonon scattering, and unchanged in the relaxation-time approximation.", "Our own correction for the longest sound waves, which phono3py's mesh samples poorly, gives 16% of the conductivity.", "The grains' walls are taken to scatter every phonon. The conductivity in grains includes 0.35 W/(m K) of tunnelling, which was calculated again with the walls' scattering added to the modes' widths. The values by axis within one grain include tunnelling.", "Tunnelling isn't calculated again for the mean values without four-phonon scattering and with one isotope of each element, but is held at 0.35 W/(m K).", "By the fitted force constants, the lowest optical mode at Γ is 72 cm⁻¹, with 73% of its kinetic energy on La and 19% on Os; and the lowest mode of the waves that double the cell, at q = (1/2, 1/2, 1/2), is 58 cm⁻¹, with 74% of its kinetic energy on La and 17% on Os. A mode can be low because its atoms are heavy, so these shares needn't show which atom is held most loosely.", "A separate calculation of its harmonic spectrum, by frozen waves, found no imaginary mode at its own wavevectors.", "The remaining notes are on the crystal's structure and ground state.", "The ground state's band edges weren't searched for again with spin–orbit coupling, so its gap with that may be too wide.", "Without a U, the gap in r²SCAN of a compound with moments on an open d shell can be several times too narrow."]}, "run_times": {"this_property": ["Drawing of randomly displaced supercells: 3 s on 4 vCPUs (AMD EPYC).", "r²SCAN single point, 19 runs (spin-polarised): from 31 s (120 atoms, 4 k-points) to 7.2 min (200 atoms, 2×2×2 k-mesh) on 16 vCPUs, summing to 36 min.", "r²SCAN single point, 6 runs (spin-polarised): from 4 s (200 atoms, 2 k-points) to 5 s (200 atoms, 4 k-points) on one H100 GPU, summing to 27 s.", "r²SCAN single point, 15 runs (spin-polarised): from 83 s (120 atoms, 4 k-points) to 6.1 min (160 atoms, 4 k-points) on 4 vCPUs, summing to 48 min.", "PBEsol+U single point, 2 runs (40 atoms, spin-polarised): 31 s (16 k-points) and 98 s (90 k-points) on 4 vCPUs.", "PBEsol+U relaxation (40 atoms, 16 k-points, spin-polarised, 6 steps): 14 s on 16 vCPUs (AMD EPYC).", "PBEsol+U single point with band energies, 2 runs (40 atoms, 90 k-points, spin-polarised): 55 s (bands at 34 k-points) and 62 s (bands at 89 k-points) on 16 vCPUs (AMD EPYC).", "PBEsol+U single point with band energies (40 atoms, 90 k-points, bands at 15 k-points, spin-polarised): 1.9 min on 4 vCPUs (Intel Xeon 6975P-C).", "PBEsol+U DFPT permittivity and Born charges with their ground state (40 atoms, 48 k-points, 4×4×4 k-mesh for the field's response in a reduced basis, spin-polarised): 7.7 min on one H100 GPU.", "phono3py and FourPhonon, phonon Boltzmann transport with three-phonon scattering and randomly sampled four-phonon processes, after a fit of force constants to given forces (20 atoms, 315 three-phonon q-points): 5.8 min on 16 vCPUs (AMD EPYC).", "Together these used 15 vCPU-hours and 8.2 min of an H100."]}}